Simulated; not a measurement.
{"formula": "Zn2Ti3O8", "space_group": "C2/m", "property": "band gap under pressure", "method": {"name": "r²SCAN, from cells of slightly less and more volume with the shape and atoms relaxed, at 0 K", "program": "dft", "known_error": "In our tests of r²SCAN on nine mostly stiff crystals without moments, the gap's dE/d ln V was on average 1.0 eV from the measured one and its dE/dP 7 meV per GPa, though a soft crystal's error per GPa can be many times that."}, "notes": ["The remaining notes are on the crystal's structure and ground state.", "The gap in r²SCAN is typically 20 to 30% too narrow, by our tests."], "caution": "Some of these results are doubtful; see the notes after them.", "values": {"gap_slope_with_pressure_meV_per_GPa": 3.4, "gap_slope_with_log_volume_eV": -0.51, "least_direct_gap_slope_with_log_volume_eV": 0.22, "hydrostatic_bulk_modulus_GPa": 150}, "structure": {"cell": {"a": 10.193, "b": 5.997, "c": 5.074, "beta": 111.5}, "sites": [["Zn", "4i", 0.3157, 0, 0.846], ["Ti", "2a", 0, 0, 0], ["Ti", "4h", 0, 0.2661, 0.5], ["O", "4i", 0.1112, 0, 0.7495], ["O", "4i", 0.3898, 0, 0.2744], ["O", "8j", 0.1062, 0.2319, 0.2573]], "relaxed_in": "r²SCAN", "starting_structure": "a calculated one from the Alexandria database"}, "ground_state": {"method": "r²SCAN", "program": "dft", "energy_above_hull_meV_per_atom": 47, "band_gap_eV": 2.72, "magnetic_order": "none"}, "notes_on_the_results": {"notes": ["With 2% less and more volume (steps of 0.02 in ln V), and the shape and atoms relaxed, the pressure changes by +3.12 and −2.88 GPa, which is a bulk modulus of 150 GPa. Each 1% of volume changes a by 0.37%, b by 0.23% and c by 0.24%, and the angles too.", "The r²SCAN gap changes by +9 meV when squeezed and by −11 meV when stretched, so dE/d ln V is −0.51 eV and dE/dP is 3.4 meV per GPa.", "The least direct gap changes by −6 meV when squeezed and by +3 meV when stretched, so its dE/d ln V is 0.22 eV and its dE/dP is −1.5 meV per GPa. The two sides differ, so that slope is rough.", "A slope of under 1 eV in the volume is within the method's error, so even its sign is unsure.", "The remaining notes are on the crystal's structure and ground state.", "The crystal lies 47 meV per atom above another structure of this formula, one from the Materials Project in space group P4_332."]}, "run_times": {"this_property": ["r²SCAN relaxation in a fixed cell, 7 runs (13 atoms, 288 k-points): from 7 s (1 step) to 18 s (5 steps) on 16 vCPUs (AMD EPYC), summing to 88 s.", "r²SCAN single point with band energies, 3 runs (13 atoms, 64 k-points, bands at 78 k-points): 18 to 19 s each on 4 vCPUs (AMD EPYC), summing to 56 s.", "Together these used 27 vCPU-minutes."]}}